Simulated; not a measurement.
{"step": "Ta(NH2)Br4* → Ta(NH)Br4* + H*", "face": "ε-TaN(10-11)", "about": "Part of a network of reactions for the thermal atomic layer deposition of TaN on itself. The slab was cut from the crystal at rev-vdW-DF2's lattice (a = 5.210, c = 2.913 Å), and is 9.2 Å thick, with its lowest 58% of atoms held and N outermost. In rev-vdW-DF2 it had the lowest surface energy of 12 endings with the film's own formula, of 4 low-index faces that aren't polar, each in its smallest cell. In rev-vdW-DF2's tests of this slab with Cl, CO and an adatom, a finer k-mesh than the energies' moved an energy of adsorption by up to 0.02 eV (0.7%), a wider cell (where the site was the same) by 0.006 eV (0.3%), and more held layers by 0.03 eV (1.1%), where the percentages are of those energies' mean size. Vibrations are taken on a rigid slab, so by the reduced mass the stretch of a bond to one of its N, other than H's, can be a quarter or more too low. The film is taken to be this form of the crystal, though it may grow in another, or be amorphous.", "method": "Plane-wave PAW DFT in our DFT code. rev-vdW-DF2 made the structures and vibrations, from starts that learned potentials proposed, and r²SCAN+rVV10, optB88-vdW and RPBE are single points on those structures. optB88-vdW is close kin to rev-vdW-DF2, so their agreement shows little, and RPBE has no dispersion, so it binds large fragments too weakly. A star marks what is adsorbed. Each fragment is alone in its cell on a clean face, where a film that grows is crowded and rough. Energies are electronic, with no zero-point energy unless they say so. The slab is Ta48N48, with its lowest 56 atoms held, in a cell of 1.12 nm² by 27.5 Å, with a dipole correction. Its k-mesh is 2×2 shifted for structures and 3×3 shifted for energies, which are extrapolated from a Gaussian smearing of 0.2 eV. Each energy had a search for lower electronic states. rev-vdW-DF2's also tested for a magnet, and the other methods have spin only where it found one. Wavenumbers are with the slab held still, so by the reduced mass the stretch of a bond to one of its atoms is too low, by up to about half where that atom is much the lighter. Reactants and products are each at their lowest found, and apart, from runs that aren't among those timed here. Atoms count as bonded within 1.22 times the sum of their covalent radii plus 0.1 Å, and hollows of different stacking aren't told apart.", "search": "The learned potential PET-MAD began 18 scans and 40 guesses with the bonds half made, and refined the lowest, which it also tried at 24 other places. Another learned potential climbed from 32 copies of the lowest tops. DFT tried 1 of the lowest paths, and a lower one may exist. Moves between sites and conformers are taken to be faster than the step. One calculator jumped between all these structures, which is the likely cause of any warning on its trajectory's energy.", "known_errors": ["Against 15 barriers of small molecules on Ru, Rh, Ir and NiAl, derived from measurements (three are those of functionals that match molecular beams, one of them RPBE), the mean absolute error was 0.41 eV (46% of the mean size) in rev-vdW-DF2, 0.50 (55%) in r²SCAN+rVV10, 0.35 (39%) in optB88-vdW and 0.16 (18%) in RPBE. On average rev-vdW-DF2 put the 7 from the gas 0.56 eV (77%) too low, the 5 splittings on the surface 0.29 eV (31%) too low and the 3 recombinations 0.28 eV (22%) too high. In rev-vdW-DF2, 29 differences between them of over 0.2 eV (0.87 on average) were 58% off, and 86% had the right sign. So rev-vdW-DF2 missed our pass mark (0.2 eV and 25%, with differences under 50% off and 85% right in sign). RPBE met it. Trends between faces are barely tested. No measured case had a halogen, a precursor or a large ligand, or was on Mo or a silicide.", "In all 26 whole reactions that were checked against tabulated enthalpies (of metal halides, carbonyls and RuO₄), all four methods put the way from the gaseous precursor to the film too far uphill, by a mean 1.6 to 1.9 eV a molecule (47% to 57% of the mean size). Their spread doesn't show this error, and how it's shared among the steps is unknown.", "A random 162 steps were searched again on PET-MAD alone, about three times as hard and from another seed. In rev-vdW-DF2 its top was over 0.1 eV lower (about 14% of a typical barrier) in 24, and that much higher in 11. Only 10 of the lower ones were converged saddles that lead to the products, and those were at most 0.5 eV lower.", "As a test of the program alone, VASP made r²SCAN+rVV10 single points on the same structures for 1099 steps of smaller fragments without spin. Its barriers differed from our DFT code's by a mean 0.004 eV (0.6% of their mean size), and by at most 0.03."], "outcome": "On the lowest proposed path DFT couldn't converge this step's saddle, so the barrier is only an estimate, which may be too high or too low. The top is no stationary point: DFT relaxed it with its reacting coordinates held where PET-MAD's path was highest, and with springs on any other bond within the adsorbate that was about to part. ", "in_rev-vdW-DF2": {"apart": {"Ta(NH)Br4*": "Ta to 1 N and 2 Ta; Br to 1 Ta (×2); Br to 2 Ta; N to 2 Ta", "H*": "H to 2 Ta"}, "at_the_top": {"bonds_to_the_slab_Å": {"Ta1–N(s)": [2.02], "Ta1–Ta(s)": [2.85, 3.03], "Br3–Ta(s)": [2.67], "Br4–Ta(s)": [2.64, 3.16], "Br5–Ta(s)": [2.67], "N6–Ta(s)": [2.27, 2.51], "H8–Ta(s)": [2.09]}, "own_bonds_Å": {"Ta1–Br2": 2.5, "Ta1–Br3": 2.92, "Ta1–Br4": 2.87, "Ta1–Br5": 2.7, "Ta1–N6": 2.07, "N6–H7": 1.03, "N6–H8": 1.28}, "bader_charge_e": -0.85, "bader_charges_e": {"Ta1": 1.88, "Br2": -0.53, "Br3": -0.54, "Br4": -0.55, "Br5": -0.52, "N6": -1.38, "H7": 0.36, "H8": 0.44}, "work_function_eV": {"clean": 4.28, "with_it": 4.95}, "d_band_centre_of_the_bonded_atoms_when_clean_eV": 0.88, "largest_move_of_a_slab_atom_Å": 0.15, "wavenumbers_cm-1": "1374i 35 44 56 69 79 82 91 97 106 122 141 155 161 174 245 305 392 590 686 842 1346 1456 3240", "structure_Å": "Ta1 0.00 0.00 1.68; Br2 0.35 0.24 4.15; Br3 2.16 -1.94 1.94; Br4 2.39 1.59 1.64; Br5 -2.58 0.66 2.12; N6 -0.99 -1.61 0.83; H7 -1.88 -1.86 1.30; H8 -0.51 -2.79 0.74; Ta(s) 1.17 0.19 -0.92; Ta(s) -2.13 0.22 -0.47; N(s) -0.35 1.22 0.11; Ta(s) 3.27 -2.33 -0.45; Ta(s) 3.33 2.81 -0.50; Ta(s) -0.78 -2.41 -1.29"}}, "notes": ["Ta(NH2)Br4* has no energy, as it relaxed to Ta(NH2)Br2* + 2 Br*."], "run_times": ["a search for a fragment's poses with the learned potential PET-MAD (104 atoms): 996 s on 16 vCPUs (AMD EPYC).", "a search for a step's saddles with the learned potential PET-MAD (104 atoms): 1,147 s on 16 vCPUs (AMD EPYC).", "rev-vdW-DF2 search for a saddle and its ends in our DFT code, with the learned potential PET-MAD choosing the steps (104 atoms): 3,022 s on 16 vCPUs (Intel Xeon).", "rev-vdW-DF2 relaxation of a slab in our DFT code (96 atoms): 72 s on 16 vCPUs (AMD EPYC).", "rev-vdW-DF2 single point on a slab in our DFT code, with a search for lower electronic states, 3 runs (96 to 104 atoms): 88 to 1,188 s each on 16 vCPUs (AMD EPYC, Intel Xeon).", "r²SCAN+rVV10 single point on a slab in our DFT code, with a search for lower electronic states, 2 runs (96 to 104 atoms): 280 to 415 s each on 16 vCPUs (AMD EPYC, Intel Xeon).", "optB88-vdW single point on a slab in our DFT code, with a search for lower electronic states, 2 runs (96 to 104 atoms): 107 to 127 s each on 16 vCPUs (AMD EPYC, Intel Xeon).", "RPBE single point on a slab in our DFT code, with a search for lower electronic states, 2 runs (96 to 104 atoms): 103 to 171 s each on 16 vCPUs (Intel Xeon).", "searches for saddles and their ends with a learned potential, and not DFT (104 atoms): 10 s on one shared H100.", "rev-vdW-DF2 force constants of an adsorbate by finite differences in our DFT code, 2 runs (104 atoms): 563 to 665 s each on 16 vCPUs (AMD EPYC)."]}